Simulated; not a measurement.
{"formula": "PbZn4SiTeO10", "space_group": "Pnma", "property": "refractive index and optical absorption", "method": {"name": "r²SCAN by independent particles, moved to HSE06's gap, without excitons, local fields, phonons or spin–orbit coupling", "program": "dft", "known_error": "In our tests on 54 crystals with direct gaps over 1.2 eV, it missed the refractive index measured below the gap by 3% on average, while Abbe numbers were about a quarter too high, and absorption near the edge was often only half the measured."}, "notes": ["If p, d or f levels of Pb and Te form a band edge, spin–orbit coupling mixes them, which can brighten a weak or forbidden transition, though not one that parity forbids, and can shrink the spread between polarisations.", "The remaining notes are on the crystal's structure and ground state.", "The gap in r²SCAN is typically 20 to 30% too narrow, by our tests."], "structure": {"cell": {"a": 6.539, "b": 15.584, "c": 8.28}, "sites": [["Pb", "4c", 0.0566, 0.25, 0.0881], ["Zn", "8d", 0.0273, 0.5661, 0.6215], ["Zn", "8d", 0.2147, 0.6358, 0.271], ["Si", "4c", 0.0662, 0.25, 0.5108], ["Te", "4a", 0, 0, 0], ["O", "4c", 0.1948, 0.25, 0.3437], ["O", "4c", 0.22, 0.25, 0.668], ["O", "8d", 0.0247, 0.0858, 0.8296], ["O", "8d", 0.0255, 0.0896, 0.1581], ["O", "8d", 0.0834, 0.6664, 0.4813], ["O", "8d", 0.2075, 0.0148, 0.5058]], "relaxed_in": "r²SCAN", "starting_structure": "a calculated one from the Materials Project"}, "values": {"refractive_index_at_long_wavelengths": 1.92, "electronic_permittivity": 3.7, "refractive_index_at_589_nm": 1.96, "refractive_index_at_589_nm_by_polarisation": {"along a": 1.97, "along b": 1.96, "along c": 1.96}, "birefringence_at_long_wavelengths": 0.012, "birefringence_at_589_nm": 0.013, "abbe_number": 31, "onset_of_direct_absorption_at_1_per_μm_eV": 4.41, "onset_above_band_gap_eV": 0.31, "onset_of_direct_absorption_at_10_per_μm_eV": 4.74, "direct_absorption_at_589_nm_per_μm": 0, "efficiency_of_an_ideal_solar_cell_0.5_μm_thick_by_direct_absorption_percent": 0.0}, "ground_state": {"method": "r²SCAN", "program": "dft", "energy_above_hull_meV_per_atom": 0, "magnetic_order": "none"}, "notes_on_the_results": {"notes": ["Every transition is moved up by 0.90 eV, which makes the least direct gap 4.10 eV, as in HSE06. That is also its band gap.", "The transition across r²SCAN's least direct gap, at Γ, is forbidden or nearly so: its Kane energy 2|p|²/m is under 0.01 eV. The first transition at that point whose mean Kane energy is 1 eV or more lies 0.31 eV higher.", "Direct absorption that is under 1 per μm, but can still matter in a thick piece, begins at the least direct gap of 4.10 eV.", "Some polarisation reaches 1 per μm at 4.39 eV, and at 4.60 eV all of them do, a spread of 0.21 eV. By axis, it is first reached at 4.59 eV along a, 4.39 eV along b and 4.60 eV along c.", "Up to 11 eV, the mean ε₂, smoothed by 0.1 eV, has peaks of 2.2 at 6.4 eV, 3.6 at 7.3 eV, 3.1 at 8.5 eV and 3.2 at 9.8 eV.", "The onsets share the error of HSE06's gap. In our tests on crystals other than halides to which it gave 4 to 6 eV, HSE06 missed 14 measured band gaps by 0.4 eV on average, nearly always too narrow, and 28 edges of absorption by as much, either way."]}, "run_times": {"this_property": ["HSE06 single point with band energies (68 atoms, 8 k-points, bands at 4 k-points): 42 s on 32 vCPUs (AMD EPYC).", "r²SCAN single point with independent-particle optics (68 atoms, 24 k-points, 12-point k-mesh for the optics, 471 bands, k·p interpolation between the k-points): 5.0 min on 16 vCPUs (Intel Xeon).", "r²SCAN single point with independent-particle optics (68 atoms, 24 k-points, 1 k-point for the optics, 102 empty bands): 57 s on 16 vCPUs (Intel Xeon).", "Together these used 1.9 vCPU-hours."]}}